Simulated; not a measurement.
{"formula": "NaCuGa2Se4", "space_group": "I-4", "property": "refractive index and optical absorption", "method": {"name": "r²SCAN by independent particles, moved to HSE06's gap, without excitons, local fields, phonons or spin–orbit coupling", "program": "dft", "known_error": "In our tests on 54 crystals with direct gaps over 1.2 eV, it missed the refractive index measured below the gap by 3% on average, while Abbe numbers were about a quarter too high, and absorption near the edge was often only half the measured."}, "notes": ["The onsets share the error of HSE06's gap. In our tests on 80 compounds of Cu or Ag, HSE06 missed the measured gap by 0.35 eV on average, and was usually too narrow.", "The remaining notes are on the crystal's structure and ground state.", "r²SCAN puts Cu's and Ag's filled d levels too high, so such a compound's gap is typically 0.6 to 1.1 eV too narrow, and can close."], "caution": "Some of these results are doubtful; see the notes after them.", "structure": {"cell": {"a": 5.947, "c": 10.941}, "sites": [["Na", "2a", 0, 0, 0], ["Cu", "2c", 0, 0.5, 0.25], ["Ga", "2b", 0, 0, 0.5], ["Ga", "2d", 0, 0.5, 0.75], ["Se", "8g", 0.2253, 0.2286, 0.6353]], "relaxed_in": "r²SCAN", "starting_structure": "a calculated one from the Open Quantum Materials Database"}, "values": {"refractive_index_at_long_wavelengths": 2.53, "electronic_permittivity": 6.41, "refractive_index_at_589_nm": 2.89, "refractive_index_at_589_nm_by_polarisation": {"across c": 2.94, "along c": 2.78}, "birefringence_at_long_wavelengths": 0.056, "birefringence_at_589_nm": 0.162, "abbe_number": null, "onset_of_direct_absorption_at_1_per_μm_eV": 1.93, "onset_above_band_gap_eV": 0.13, "onset_of_direct_absorption_at_10_per_μm_eV": 2.77, "direct_absorption_at_589_nm_per_μm": 3.1, "efficiency_of_an_ideal_solar_cell_0.5_μm_thick_by_direct_absorption_percent": 23.4}, "ground_state": {"method": "r²SCAN", "program": "dft", "energy_above_hull_meV_per_atom": 54, "magnetic_order": "none"}, "notes_on_the_results": {"notes": ["Every transition is moved up by 0.80 eV, which makes the least direct gap 1.80 eV, as in HSE06. That is also its band gap.", "The transition across r²SCAN's least direct gap, at Γ, is allowed: its Kane energy 2|p|²/m is 1.69 eV, as a mean over polarisations (0.00 across c and 5.1 along c).", "Some polarisation reaches 1 per μm at 1.82 eV, and at 2.02 eV all of them do, a spread of 0.20 eV. By axis, it is first reached at 2.02 eV across c and 1.82 eV along c.", "Up to 9 eV, the mean ε₂, smoothed by 0.1 eV, has peaks of 6.3 at 3.3 eV, 7.6 at 5.7 eV and 7.9 at 7.5 eV.", "Light of 589 nm lies above the direct gap, so the index there is the real part of a complex one, which we haven't tested and which can change fast with the wavelength. The mean index rises by 0.1609 from 656 to 486 nm, for an Abbe number of 11.7, which doesn't count, since the crystal absorbs at or near those wavelengths.", "Sunlight (AM1.5G) offers 19.6 mA/cm² above the band gap of 1.80 eV, of which a film 500 nm thick on a mirror, with no reflection at its front, absorbs 16.9. With only the radiative loss of a perfect absorber with that gap, a film's efficiency would be 23.4%."]}, "run_times": {"this_property": ["HSE06 single point with band energies (8 atoms, 75 k-points, bands at 5 k-points): 47 s on 16 vCPUs (Intel Xeon).", "r²SCAN single point with independent-particle optics (8 atoms, 5×5×5 k-mesh, 96 bands, k·p interpolation between the k-points): 40 s on 4 vCPUs (Intel Xeon).", "r²SCAN single point with independent-particle optics (8 atoms, 5×5×5 k-mesh, 1 k-point for the optics, 13 empty bands): 22 s on 4 vCPUs (Intel Xeon).", "Together these used 17 vCPU-minutes."]}}